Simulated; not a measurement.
{"formula": "Co3NiSi8", "space_group": "Pm-3m", "property": "dilute substitutional solute", "of": {"solute": "Sb"}, "method": {"name": "r²SCAN supercell, relaxed in a fixed cell and corrected for its strain", "program": "dft", "known_error": "In pure non-magnetic metals, plain r²SCAN missed 22 measured heats of solution by 0.13 eV on average and up to 0.5, 32 changes of volume by 0.6 Å³ and up to 3.8, with transition metals' the worst, and 18 bindings with a vacancy by 0.07 eV and up to 0.2, and all three heats at saturation were 0.3 to 0.7 eV too high; no compound was checked."}, "notes": ["One atom of Sb took the place of one of Si or Ni or Co in a supercell of 96 atoms that repeats every 10.6 Å, and the atoms were relaxed in the fixed cell. Each of three unlike sites was calculated.", "No site between the atoms was calculated. Each relaxation kept its starting symmetry, so a lower form with less would have been missed. Zero-point motion and the entropy of vibrations are left out."], "values": {"replaces": "Si", "heat_of_solution_from_its_element_eV": 1.52, "chemical_potential_of_the_replaced_atom_for_that_heat_from_its_element_eV": -0.3, "heat_of_solution_at_saturation_eV": 1.52, "change_of_volume_Å3_per_solute_atom": 10.2, "strongest_binding_with_a_neighbouring_vacancy_eV": 0.6, "that_vacancy_is_of": "Ni"}, "structure": {"cell": {"a": 5.324}, "sites": [["Co", "3c", 0, 0.5, 0.5], ["Ni", "1a", 0, 0, 0], ["Si", "8g", 0.2521, 0.2521, 0.2521]], "relaxed_in": "r²SCAN", "starting_structure": "an ordered model of a disordered alloy, made by putting other elements into a structure from the Materials Project or the Crystallography Open Database and relaxing it with the learned potential PET-OMat"}, "ground_state": {"method": "r²SCAN", "program": "dft", "energy_above_hull_meV_per_atom": 0, "magnetic_order": "none"}, "notes_on_the_results": {"notes": ["Its heat of solution on Si is 1.52 eV, counted from rhombohedral Sb (space group R-3m). That is for the growth of the host that favours the solute most, with a chemical potential, counted from the element at 0 K, of −0.30 eV for Si, in equilibrium with solid CoNiSi₄ from the Materials Project and solid CoSi from the Materials Project. It would be 3.27 eV on Ni and 3.66 eV on Co, in the growth that favours each. So those differences aren't site preferences. In a growth in which the host is poorest in Si, the Sb prefers the site of Si to that of Ni by 2.52 eV. In a growth in which the host is poorest in Ni, the Sb prefers the site of Si to that of Ni by 1.44 eV. In a growth in which the host is poorest in Co, the Sb prefers the site of Si to that of Ni by 1.61 eV. None of the compounds of Sb that were calculated would form first in that growth, so the heat at saturation is the same. The higher that is, the less dissolves.", "Relaxing moves the nearest atoms: 3 Co by 0.09 Å outwards on average; 1 Ni by 0.12 Å outwards; 6 Si by 0.09 Å outwards on average. By the cell's stress and the host's bulk modulus, each atom of Sb would swell the crystal by 10.2 Å³, or 81% of a mean atom's volume. For the fixed cell's strain, 0.03 eV has been taken off its energy there. For so large a misfit, larger cells changed the heats by up to 0.2 eV in our tests. No moment was put on the solute.", "Its binding energy with a vacancy of Ni at 2.32 Å is 0.60 eV, so they attract. There the Sb, which is on Si, moves 0.33 Å towards the empty site. With other neighbours it is 0.54 eV for Co at 2.30 Å, 0.41 eV for Si at 2.64 Å and 0.41 eV for Si at 2.68 Å. Each is counted from the solute and the vacancy in cells of their own, with every cell corrected for its strain. A lone vacancy takes 1.78 eV on Co, 1.78 eV on Ni and 2.08 eV on Si, in the growth for which the heat of solution is given."]}, "run_times": {"this_property": ["Choice of a supercell: 3 s on 16 vCPUs (AMD EPYC).", "r²SCAN single point, 3 runs (12 atoms, 1,024 k-points): 12 to 16 s each on 4 vCPUs (AMD EPYC), summing to 41 s.", "r²SCAN single point, 20 runs: from 45 s (95 atoms, 3×3×3 k-mesh, spin-polarised) to 5.5 min (95 atoms, 128 k-points) on 16 vCPUs (AMD EPYC), summing to 47 min.", "r²SCAN relaxation in a fixed cell, 20 runs (3×3×3 k-mesh): from 30 s (96 atoms, 4 steps) to 2.5 min (95 atoms, 5 steps) on 16 vCPUs (AMD EPYC), summing to 28 min.", "Together these used 20 vCPU-hours.", "Its runs, timed or not, include those on the perfect crystal, but not any shared ones behind its elements' energies and its competing phases."]}}